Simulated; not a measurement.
{"formula": "Ca4N2ClF", "space_group": "R-3m", "property": "relaxed structure and formation energy", "method": {"name": "r²SCAN", "program": "dft", "known_error": "On compounds other than oxides and halides in our tests, it missed measured formation enthalpies by 0.06 eV per atom and volumes by 1.6% on average. Its competing phases and elements may have used any of our builds. Put on one zero, their energies agreed within 0.13 meV per atom in nine of ten, but about one magnetic run in fifty ended in another state."}, "notes": ["A learned potential took the relaxation's first steps, and DFT finished it. No distortion of lower symmetry was looked for, except any that an order of spins or orbitals brings, so the crystal may be unstable against one.", "The hull is built from a list of measured and predicted phases of these elements, in the same method. Most of those were relaxed by a learned potential and then loosely by DFT, which in a few left the potential's cell as it was.", "A label such as Ca1 counts that element's sites, in the structure's order.", "The formation energy is relative to fcc Ca, N₂ molecules, Cl₂ molecules and F₂ molecules.", "Our list of phases has no other structure of this formula, so none was compared.", "The gap in r²SCAN is typically 20 to 30% too narrow, by our tests."], "values": {"formation_energy_eV_per_atom": -2.04, "energy_above_hull_meV_per_atom": 6, "cohesive_energy_eV_per_atom": 4.55, "band_gap_eV": 2.69, "gap_is_direct": false, "least_direct_gap_eV": 2.7, "density_g_per_cm3": 2.95, "volume_Å3_per_atom": 17.07, "magnetic_order": "none", "dimensions_of_bonding": 3, "is_polar": false, "nearest_neighbours_Å": {"Ca–N": 2.41, "Ca–F": 2.61, "Ca–Cl": 2.93}, "neighbours": {"Ca1": "3 N at 2.41 Å and 3 F at 2.61 Å [CaN₃F₃ octahedron, angles 87 to 96°]", "Ca2": "3 N at 2.41 Å and 3 Cl at 2.93 Å [CaN₃Cl₃ octahedron, angles 75 to 96°]", "N": "6 Ca at 2.41 Å", "Cl": "6 Ca at 2.93 Å", "F": "6 Ca at 2.61 Å"}, "shortest_distances_of_other_pairs_Å": {"Ca–Ca": 3.22}, "lowest_mixture_of_other_formulas": [{"formula": "Ca2NCl", "space_group": "R-3m", "share_of_atoms": 0.5, "formation_energy_eV_per_atom": -1.828, "structure_is_from": "the Materials Project"}, {"formula": "Ca2NF", "space_group": "I4_1/amd", "share_of_atoms": 0.5, "formation_energy_eV_per_atom": -2.265, "structure_is_from": "the Materials Project"}], "energy_above_that_mixture_meV_per_atom": 6}, "structure": {"cell": {"a": 3.586, "c": 36.79}, "sites": [["Ca", "6c", 0, 0, 0.1237], ["Ca", "6c", 0, 0, 0.3899], ["N", "6c", 0, 0, 0.2432], ["Cl", "3a", 0, 0, 0], ["F", "3b", 0, 0, 0.5]], "relaxed_in": "r²SCAN", "before_relaxation": {"source": "a calculated one, made by putting other elements into a structure from the Materials Project or the Crystallography Open Database and relaxing it with the learned potential PET-OMat", "space_group": "R-3m", "cell": {"a": 3.607, "c": 37.301}, "sites": [["Ca", "6c", 0, 0, 0.1228], ["Ca", "6c", 0, 0, 0.3895], ["N", "6c", 0, 0, 0.2438], ["Cl", "3a", 0, 0, 0], ["F", "3b", 0, 0, 0.5]]}}, "notes_on_the_results": {"notes": ["Through its 3 N and 3 F, Ca1 shares edges with 12 Ca, and corners with 6 Ca (Ca–N/F–Ca 180°). Through its 3 N and 3 Cl, Ca2 shares edges with 12 Ca, and corners with 6 Ca (Ca–N/Cl–Ca 180°).", "No moments survive from a start with parallel spins.", "The band gap is indirect, from the zone-boundary point k = (0, 0.5, 1) to Γ. The least direct gap lies at Γ. Here k is in the reciprocal axes of the conventional cell."]}, "run_times": {"relaxation_and_ground_state": ["The learned potential PET-MAD, first guess at the structure, which DFT may not use (8 atoms): 12 s on 4 vCPUs (Intel Xeon).", "r²SCAN single point, 2 runs (8 atoms): 5 s (100 k-points, spin-polarised) and 9 s (289 k-points) on 4 vCPUs.", "r²SCAN relaxation (8 atoms, 100 k-points, 6 steps): 6 s on 4 vCPUs (Intel Xeon 6975P-C).", "r²SCAN single point with band energies, 2 runs (8 atoms, 100 k-points): 4 s (bands at 14 k-points) and 15 s (bands at 60 k-points) on 4 vCPUs (Intel Xeon).", "Together these used 3.4 vCPU-minutes."]}}